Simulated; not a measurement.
{"formula": "MoRu3Ga2", "space_group": "P4/mmm", "property": "electric field gradients and quadrupole couplings", "method": {"name": "r²SCAN", "program": "dft", "known_error": "In our tests on 74 crystals, 83 quadrupole couplings of various elements lay typically 10% from the measured ones, and within 25% four times in five, though small ones can be far off."}, "notes": ["The gradients are for atoms at rest. Vzz is the tensor's principal value of largest size. A coupling is the size of eQVzz/h, for the isotope's tabulated quadrupole moment Q (Stone, IAEA, INDC(NDS)-0833, 2021). A site's number counts its element's sites in the structure's order."], "caution": "Some of these results are doubtful; see the notes after them.", "values": {"sites": {"Mo": {"Vzz_1e21_V_per_m2": 6.41, "asymmetry": 0.0, "isotope": "95Mo", "quadrupole_coupling_size_MHz": 3.41, "highest_NQR_line_MHz": 1.02}, "Ru1": {"Vzz_1e21_V_per_m2": null}, "Ru2": {"Vzz_1e21_V_per_m2": -2.24, "asymmetry": 0.0, "isotope": "101Ru", "quadrupole_coupling_size_MHz": 24.9, "highest_NQR_line_MHz": 7.48}, "Ga": {"Vzz_1e21_V_per_m2": -0.87, "asymmetry": 0.0, "Vzz_axis": "along c", "isotope": "69Ga", "quadrupole_coupling_size_MHz": 3.59, "highest_NQR_line_MHz": 1.8}}}, "structure": {"cell": {"a": 3.009, "c": 9.193}, "sites": [["Mo", "1a", 0, 0, 0], ["Ru", "1d", 0.5, 0.5, 0.5], ["Ru", "2h", 0.5, 0.5, 0.1726], ["Ga", "2g", 0, 0, 0.3415]], "relaxed_in": "r²SCAN", "starting_structure": "a calculated one from the Alexandria database"}, "ground_state": {"method": "r²SCAN", "program": "dft", "energy_above_hull_meV_per_atom": 56, "magnetic_order": "none"}, "notes_on_the_results": {"notes": ["In 10²¹ V/m², Vzz comes out as +0.11 (asymmetry 0.00) at Ru1. That isn't given as a value, since it changes much with the k-points.", "By Löwdin's projections, Ga's p orbital along the axis of Vzz holds 0.78 electrons, and the two across it 0.73 each on average. These counts move charge from anions to cations, so they compare only between sites with like neighbours, and to about 0.03 electron. In our tests an imbalance of under 0.2 electron followed the gradient poorly.", "At Mo and Ru2, a coarser mesh of k-points may change the gradient by up to a quarter, or by 0.04 × 10²¹ V/m² where it is small."]}, "run_times": {"this_property": ["r²SCAN single point with electric field gradients (6 atoms, 4,704 k-points): 11 s on 16 vCPUs (AMD EPYC).", "r²SCAN single point with electric field gradients (6 atoms, 2,250 k-points): 20 s on 4 vCPUs (AMD EPYC).", "r²SCAN single point (6 atoms, 1,024 k-points): 16 s on 4 vCPUs (AMD EPYC).", "Together these used 5.3 vCPU-minutes."]}}